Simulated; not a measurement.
{"formula": "Rb2AgCaBr6", "space_group": "P4/mmm", "property": "magnetic ground state among collinear orders", "method": {"name": "r²SCAN+rVV10", "program": "dft", "known_error": "On oxides and halides that come out as metals without a U in our tests, it told rightly whether a magnet has a net moment or is an antiferromagnet in 25 of 44, and gave moments to 32 of 38 that have no magnetic order. Its competing phases and elements may have used any of our builds. Put on one zero, their energies agreed within 0.13 meV per atom in nine of ten, but about one magnetic run in fifty ended in another state."}, "caution": "Some of these results are doubtful; see the notes after them.", "values": {"magnetic_order": "none", "kind_of_order_is_decided_in_this_method": true, "net_moment_μB_per_formula_unit": 0.0}, "structure": {"cell": {"a": 5.495, "c": 10.951}, "sites": [["Rb", "2g", 0, 0, 0.2369], ["Ag", "1c", 0.5, 0.5, 0], ["Ca", "1d", 0.5, 0.5, 0.5], ["Br", "2e", 0, 0.5, 0.5], ["Br", "2f", 0, 0.5, 0], ["Br", "2h", 0.5, 0.5, 0.2407]], "relaxed_in": "r²SCAN+rVV10", "starting_structure": "a calculated one from the Alexandria database"}, "ground_state": {"method": "r²SCAN+rVV10", "program": "dft", "energy_above_hull_meV_per_atom": 55}, "notes_on_the_results": {"notes": ["Weak moments appear on a coarse mesh of k-points, but not on the finest.", "By the formula's charges, there are holes on its Ag or its anions, which r²SCAN+rVV10 may spread too far. So the real crystal may have moments or a gap, as most other salts with such holes do in our calculations."]}}